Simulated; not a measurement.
{"formula": "C16H16Se4", "space_group": "P2_1/c", "property": "orbital make-up of the electronic states", "method": {"name": "r²SCAN+rVV10, with Löwdin's projections of the states", "program": "our DFT code", "known_error": "In our tests on 61 crystals, our DFT code and VASP agreed within 0.05 eV on a centre and 1 point on a share nine times in ten, but another choice of orbitals often changes a share by 10 to 60% of itself, and typically moves a centre by 0.1 eV, or by 0.3 for an early metal's d and 0.7 for a metal's p."}, "notes": ["Our DFT code projects the states on free atoms' orbitals, made orthogonal by Löwdin's method, and our own script averages over energy, so counts and shares are approximate.", "A shell's centre is the mean energy of the middle 80% of its filled states, over all its element's atoms, and its marks are the means around their 10% and 90% points. Its count includes its share of the bonds, so a formally empty shell has one too.", "Energies are from the valence-band top, and states are counted down to −12 eV, or −17 for C 2p and Se 4p. A shell may have gaps between its marks, so its centre is a mean and needn't be a level. Weight in a distant band can pull a mark far out, and the centre too.", "The shares of the highest filled and the lowest empty state are means over any states that are degenerate with them. Those within 0.3 eV can differ, since a flatter band nearby can outweigh that state.", "The rest of the states lies in shells that aren't named, such as most elements' outer s, or in no orbital, as between the atoms.", "These states are calculated without spin–orbit coupling, which would split Se 4p.", "The remaining notes are on the crystal's structure and ground state.", "In a crystal of molecules, the gap in r²SCAN+rVV10 was typically 35 to 45% narrower than by G₀W₀ in our tests."], "structure": {"cell": {"a": 9.326, "b": 11.516, "c": 8.521, "beta": 117.64}, "sites": [["C", "4e", 0.1056, 0.1339, 0.1086], ["C", "4e", 0.1102, 0.5139, 0.8758], ["C", "4e", 0.1887, 0.5955, 0.9677], ["C", "4e", 0.2367, 0.176, 0.7493], ["C", "4e", 0.2627, 0.198, 0.2166], ["C", "4e", 0.2726, 0.6878, 0.0636], ["C", "4e", 0.3469, 0.7265, 0.6469], ["C", "4e", 0.3891, 0.1063, 0.8535], ["H", "4e", 0.0202, 0.1839, -0.0059], ["H", "4e", 0.1249, 0.0494, 0.0642], ["H", "4e", 0.166, 0.1718, 0.8223], ["H", "4e", 0.1631, 0.1332, 0.6226], ["H", "4e", 0.3358, 0.1524, 0.3414], ["H", "4e", 0.332, 0.1946, 0.1421], ["H", "4e", 0.3612, 0.0155, 0.8636], ["H", "4e", 0.4649, 0.1407, 0.986], ["Se", "4e", 0.0183, 0.6027, 0.2594], ["Se", "4e", 0.4639, 0.5991, 0.7573]], "relaxed_in": "r²SCAN+rVV10", "starting_structure": "a measured one from the Crystallography Open Database"}, "values": {"filled_shells": {"C 2p": {"electrons_per_atom": 3.2, "centre_eV": null, "lower_mark_eV": null, "upper_mark_eV": -2.0}, "H 1s": {"electrons_per_atom": 0.7, "centre_eV": -5.95, "lower_mark_eV": -10.7, "upper_mark_eV": -3.2}, "Se 4p": {"electrons_per_atom": 3.9, "centre_eV": -3.6, "lower_mark_eV": -8.2, "upper_mark_eV": -0.5}}, "shares_within_0.3_eV_of_the_valence_band_top_percent": {"Se 4p": 57, "C 2p": 41, "H 1s": 1, "the rest": 1}, "shares_within_0.3_eV_of_the_conduction_band_bottom_percent": {"C 2p": 81, "Se 4p": 6, "H 1s": 2, "the rest": 11}, "shares_of_the_highest_filled_state_percent": {"Se 4p": 58, "C 2p": 41, "the rest": 1}, "shares_of_the_lowest_empty_state_percent": {"C 2p": 83, "Se 4p": 5, "H 1s": 2, "the rest": 10}}, "ground_state": {"method": "r²SCAN+rVV10", "program": "our DFT code", "energy_above_hull_meV_per_atom": 373, "magnetic_order": "none"}, "notes_on_the_results": {"notes": ["Part of C 2p lies far down, among the s bands, which pull its lower mark down to −12.3 eV, and can pull its centre too, which comes out at −5.67 eV, so neither is given as a value."]}, "run_times": {"this_property": ["Our DFT code, r²SCAN+rVV10 single point with density of states (72 atoms, 36 k-points, 280-point k-mesh for the density of states): 5.2 min on 16 vCPUs (Intel Xeon)."]}}